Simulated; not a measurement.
{"fragment": "O3", "formula": "O3", "covered_by": "(Cp)*, 3 in the cell, or 1.9 a nm²", "abbreviations": {"Cp": "cyclopentadienyl, C5H5"}, "face": "Ir(111)", "about": "Part of a network of reactions for the thermal atomic layer deposition of Ir on itself. The slab was cut from the crystal at rev-vdW-DF2's lattice (a = 3.859 Å), and is 11.1 Å thick, with its lowest 67% of atoms held. In rev-vdW-DF2's tests of this slab with Cl, CO and an adatom, a finer k-mesh than the energies' moved an energy of adsorption by up to 0.02 eV (1.0%), a wider cell (where the site was the same) by 0.05 eV (2.3%), and more held layers by 0.06 eV (2.9%), where the percentages are of those energies' mean size.", "method": "Plane-wave PAW DFT in our DFT code. rev-vdW-DF2 made the structures and vibrations, from starts that learned potentials proposed, and r²SCAN+rVV10, optB88-vdW and RPBE are single points on those structures. optB88-vdW is close kin to rev-vdW-DF2, so their agreement shows little. RPBE has no dispersion, so it binds large fragments too weakly, to the slab and to each other. A star marks what is adsorbed. Energies are electronic, with no zero-point energy unless they say so. PET-MAD ran with D3 dispersion. The slab is Ir150, with its lowest 100 atoms held, in a cell of 1.61 nm² by 30 Å, with a dipole correction. Its k-mesh is 2×2 shifted for structures and 3×3 shifted for energies, which are extrapolated from a Gaussian smearing of 0.2 eV. Each energy had a search for lower electronic states. rev-vdW-DF2's also tested for a magnet, and the other methods have spin only where it found one. In a bond or a structure the slab's atoms are marked (s) and the layer's (l), and z is from the slab's highest atom under the layer alone. Atoms count as bonded within 1.22 times the sum of their covalent radii plus 0.1 Å, and hollows of different stacking aren't told apart. Wavenumbers are with the slab held still, so by the reduced mass the stretch of a bond to one of its atoms is too low, by up to about half where that atom is much the lighter. The layer is held still too, so the stretch of a heavy atom's bond to one of its light atoms can be several times too low. The layer's copies are spectators, and whatever the equation names is added to them. Every structure has that same count, which stay whole on the slab but are arranged anew, and its energy is taken against the layer alone, as its own search arranged it, which needn't be the lowest way. What is added can squeeze the spectators into the rest of a small cell, which can cost more than on a wide face at this coverage. Only a metal atom that is added, bare or in a complex, may bond to spectators, and not if one of its ligands is their like. Any other bond to one counts as another species, and so as another step. Whether such a layer would form, or last at a process's temperature, isn't tested here.", "the_layer_alone_in_rev-vdW-DF2": {"copies_by_their_bonds": {"C to 1 Ir (×5)": 3}}, "known_errors": ["Against 9 binding energies of H, O and small molecules on Ru, Rh and Ir, derived from measurements, the mean absolute error was 0.33 eV (29% of the mean size) in rev-vdW-DF2, 0.49 (43%) in r²SCAN+rVV10, 0.33 (29%) in optB88-vdW and 0.29 (25%) in RPBE. In rev-vdW-DF2, all of them were too strong. RPBE's error is mostly that of NH₃ and two alkanes, which it binds too weakly or not at all. In rev-vdW-DF2, 7 differences between them of over 0.2 eV (0.61 on average) were 25% off, and 100% had the right sign. So rev-vdW-DF2 missed our pass mark (0.2 eV and 25%, with differences under 50% off and 85% right in sign). Trends between faces are barely tested. No measured case had a halogen, a precursor or a large ligand, or was on Mo or a compound.", "That check is of clean faces. Among spectators only two values were checked, water's binding among O on Ru and CO's barrier to burning among O on Rh (with 0.44 of a layer, against the measured 0.5), and the mean absolute error was 0.18 eV (20% of the mean size) in rev-vdW-DF2, 0.33 (37%) in r²SCAN+rVV10, 0.18 (21%) in optB88-vdW and 0.27 (30%) in RPBE. These are too few for a pass.", "A lower arrangement may exist. A fragment that is no step's reactant has seldom had such a start.", "Of 161 random states and tops on covered faces, a search twice as long from another seed found one lower by over 0.1 eV for 29 (18%), by 1.12 eV at most, and only a higher one for 25. It found one for 1 of the 2 that had none.", "In 14 random cases with no spin in the narrower cells, VASP's r²SCAN+rVV10 gave the saddles' heights over their two ends within 0.008 eV of this program's on average (1.0% of their mean size), and 0.04 eV at worst."], "search": "The learned potential PET-MAD relaxed 56 starts, and then 48 changes to the lowest. The starts brought the free molecule down onto the layer or into a hole in it, or took its poses from the clean face, so a lower form may lie behind a barrier. Some were set aside, as it broke up (30 starts). Another learned potential relaxed the lowest again. DFT relaxed 5 of the proposed structures.", "reaction": "O3(g) → O3*", "its_energy_eV": {"covered": {"rev-vdW-DF2": -0.91, "r²SCAN+rVV10": -0.99, "optB88-vdW": -1.04, "RPBE": -0.55, "range": "0.49 eV, 56% of their mean size (0.13 eV without RPBE)", "signs": "agree"}, "clean": {"rev-vdW-DF2": -2.67, "r²SCAN+rVV10": -3.07, "optB88-vdW": -2.73, "RPBE": -1.75}}, "entrance": "PET-MAD pressed the molecule through the layer onto the slab and lifted it off in several ways, and DFT relaxed only the highest point of the lowest one or two, with the height of its centre held and springs that keep its bonds from stretching far, which can raise it. A point whose layer then moved by over 0.8 Å is passed over, so the easiest way in may be lower. It lay 4.7 Å from the slab, and at -0.78 eV against the free molecule in rev-vdW-DF2. So no clear barrier over the gas was seen, but the potential may hide one further in.", "in_rev-vdW-DF2": {"bonded": "it lies clear of the slab", "bonded_on_the_clean_face": "O to 2 Ir; O to 1 Ir", "bonds_to_the_slab_Å": "none, and the nearest contact is 4.20 Å", "own_bonds_Å": {"O1–O2": 1.31, "O2–O3": 1.34}, "bader_charge_e": -0.54, "bader_charges_e": {"O1": -0.29, "O2": 0.11, "O3": -0.36}, "work_function_eV": {"the_layer_alone": 4.04, "with_it": 4.93}, "moment_of_the_cell_μB": 0.58, "wavenumbers_cm-1": "43 55 63 73 87 144 632 873 1023", "to_the_nearest_spectators_Å": ["O3–H(l) 2.17", "O3–H(l) 2.18", "O3–H(l) 2.30"], "structure_Å": "O1 0.00 0.00 4.34; O2 0.85 -0.93 4.70; O3 1.38 -1.65 3.71; H(l) 2.97 -2.51 2.50; H(l) -0.27 -2.38 2.49; H(l) 1.44 0.29 2.47"}, "notes": ["Some of the clean face's values are from a cell of another width.", "O3* is bound differently on the clean face (O to 2 Ir; O to 1 Ir), so the two faces' values are of unlike states."], "doubts": ["Some of these results are doubtful; see the notes after them."], "notes_on_the_results": {"doubts": ["O3* has no bond to the surface, but a Bader charge of -0.54 e in rev-vdW-DF2. The energy of such a transfer of charge depends on the cell's area, and these functionals tend to overstate it.", "In rev-vdW-DF2 4 of 5 starts of O3* didn't stay as they were. The lowest of those became O2* + O*, 3.87 eV below the given state, which may be short-lived.", "On PET-MAD 30 of 56 starts of O3* broke up, so it may split where it reaches the slab, as most of those starts put it in a ready hole in the layer. Its state is only the lowest that stayed whole.", "In rev-vdW-DF2 1 of 2 starts of O3* on the clean face didn't stay as they were. The lowest of those became O2* + O*, 2.06 eV below the given state, which may be short-lived.", "On PET-MAD 43 of 48 starts of O3* on the clean face broke up, so it may split as it lands. Its state is only the lowest that stayed whole."]}, "run_times": ["a search for a fragment's layers with the learned potential PET-MAD (230 atoms): 4,885 s on 16 vCPUs (AMD EPYC).", "anneals by molecular dynamics, and relaxations with a learned potential, and not DFT (180 atoms): 146 s on one shared H100.", "relaxations with a learned potential, and not DFT, 2 runs (180 to 183 atoms): 1 to 2 s each on one shared H100.", "rev-vdW-DF2 relaxation of a slab in our DFT code, 14 runs (180 to 183 atoms): 257 to 1,343 s each on 16 vCPUs (AMD EPYC, Intel Xeon).", "a run of our DFT code that needed more memory, 4 runs (180 to 183 atoms): 338 to 596 s each on 16 vCPUs (AMD EPYC, Intel Xeon).", "rev-vdW-DF2 single point on a slab in our DFT code, with a search for lower electronic states, 5 runs (180 to 183 atoms): 884 to 4,501 s each on 32 vCPUs (AMD EPYC, Intel Xeon).", "a search for a fragment's poses with the learned potential PET-MAD (153 atoms): 1,527 s on 16 vCPUs (Intel Xeon).", "a search for a fragment's poses among spectators with the learned potential PET-MAD (183 atoms): 1,188 s on 16 vCPUs (Intel Xeon).", "r²SCAN+rVV10 single point on a slab in our DFT code, with a search for lower electronic states, 2 runs (180 atoms): 746 to 1,218 s each on 16 vCPUs (AMD EPYC, Intel Xeon).", "optB88-vdW single point on a slab in our DFT code, with a search for lower electronic states, 2 runs (180 atoms): 331 to 444 s each on 16 vCPUs (AMD EPYC, Intel Xeon).", "RPBE single point on a slab in our DFT code, with a search for lower electronic states, 2 runs (180 atoms): 235 to 559 s each on 16 vCPUs (AMD EPYC, Intel Xeon).", "rev-vdW-DF2 single point on a slab in our DFT code, with a search for lower electronic states, 2 runs (180 atoms): 118 to 213 s each on 16 vCPUs (AMD EPYC, Intel Xeon).", "rev-vdW-DF2 relaxation with a molecule's height held in our DFT code, with the learned potential PET-MAD choosing the steps, 2 runs (183 atoms): 503 to 1,518 s each on 16 vCPUs (Intel Xeon).", "r²SCAN+rVV10 single point on a slab in our DFT code, with a search for lower electronic states, 2 runs (183 atoms): 993 to 1,028 s each on 32 vCPUs (AMD EPYC).", "optB88-vdW single point on a slab in our DFT code, with a search for lower electronic states, 2 runs (183 atoms): 543 to 841 s each on 32 vCPUs (AMD EPYC).", "RPBE single point on a slab in our DFT code, with a search for lower electronic states, 2 runs (183 atoms): 494 to 577 s each on 32 vCPUs (AMD EPYC).", "rev-vdW-DF2 force constants of an adsorbate by finite differences in our DFT code (183 atoms): 6,339 s on 16 vCPUs (Intel Xeon)."]}